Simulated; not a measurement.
{"formula": "VCo4Zn3", "space_group": "I4/mmm", "property": "altermagnetism and spin splitting", "method": {"name": "r²SCAN", "program": "dft", "known_error": "Its classing of a given order agreed with a second analysis for all 137 antiferromagnets in our tests, so it is as sure as the calculated order and structure."}, "notes": ["The remaining notes are on the crystal's structure and ground state.", "r²SCAN puts the magnetic metals Cr, Fe and Co too low in energy beside many of their compounds, so one that has been made can seem unstable, most of all where that element is among its competing phases.", "r²SCAN can give a metal moments that are too large, or that the real one lacks, and can choose the wrong order."], "caution": "The crystal's structure or ground state is in some doubt; see the notes after the results.", "structure": {"cell": {"a": 4.058, "c": 11.406}, "sites": [["V", "2a", 0, 0, 0], ["Co", "8g", 0, 0.5, 0.1221], ["Zn", "2b", 0, 0, 0.5], ["Zn", "4e", 0, 0, 0.2507]], "relaxed_in": "r²SCAN", "starting_structure": "a calculated one from the Alexandria database"}, "values": {"is_altermagnet": false, "largest_spin_moment_within_a_sphere_μB": 1.3, "best_other_order_less_best_altermagnet_meV_per_magnetic_atom": -45}, "ground_state": {"method": "r²SCAN", "program": "dft", "energy_above_hull_meV_per_atom": 67, "magnetic_order": "antiferromagnetic"}, "notes_on_the_results": {"notes": ["In the calculated order, spins are parallel out to 2.79 Å, and opposed in half of the Co–Co pairs at 2.87 Å and in all at 2.92 Å. The real crystal's pattern can be another.", "It isn't an altermagnet, since a translation takes one spin's atoms to the other's, which makes the two spins' bands the same at every k-point. Of the orders that were searched, the best altermagnet lies 45 meV per Co higher. That compares the best order of each sort on the structure and k-points of the search's rougher runs, and so leaves out what each gains by relaxing.", "The remaining notes are on the crystal's structure and ground state.", "In its magnetic order, a distortion strains the crystal by up to 2.1%, which is averaged out in the structure that is given."]}}